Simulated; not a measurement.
{"subject": "A step of wet etching: the Si–Sn bond of Si(OH)₃–SnH₃, attacked in water by HO₂⁻, as an oxidant, with 3 further water molecules", "context": "The cluster is a free molecule that stands for one site of SiGeSn, with no lattice to hold it. The etchant is met in the SC-1 clean. Clusters and etchants are crossed systematically, so this needn't be a workable etch, and one step's rate isn't a film's etch rate.", "cluster_smiles": "O[Si:1](O)(O)[SnH3:2]", "etchant_smiles": "[O-:3][OH:4]", "numbered_atoms": "1 is the centre, 2 leaves it, and 3 or an atom like it attacks, and parts from 4. Protons on N, O, S and halogens are free to move, so the names are of the starting forms.", "total_charge": -1, "method": {"search": "A learned potential (OrbMol-v2), with a correction for the solvent that we fitted to DFT, searched at random for the complexes, intermediates and saddles, with protons passing directly or by way of the other molecules. It kept only paths on which the named etchant breaks the named bond, though a water may bind the centre too, and which leave the cluster's other bonds whole. So an attack by another of the molecules, on another bond or on a capping group may be faster. Most of that search ran on a quicker network that we taught to copy the potential, which then refined the lowest. All structures are closed shells, so no path by way of radicals, or of the solid's own electrons and holes, was searched.", "structures_and_vibrations": "B3LYP-D4 in PySCF, in a C-PCM continuum of water with SMD's radii (but at least 2 Å for metals), then converged the lowest candidates, followed each saddle downhill to both its ends by relaxations in short steps, and gave the vibrations, by differences of its forces. Its basis is def2-SVP on H to F, and def2-TZVP on heavier atoms without the main groups' f functions, with diffuse functions on N, chalcogens and halogens. Every structure, vibration and energy here is from DFT or beyond. ", "energies": "Final energies are single points by PySCF, in the def2-TZVPD basis with density fitting, in SMD's continuum of water at 25 °C, with SMD18's radii for Br and I and at least 2 Å for each metal. Elements past Kr have def2's scalar-relativistic core potentials, and there is no other relativity, no spin–orbit coupling and no counterpoise correction. The second continuum is C-PCM, with 1.2 times the van der Waals radii (1.32 Å for H, and at least 2.4 Å for metals) and no surface tensions. The values in a vacuum are on the same structures. There most ions with two or more negative charges don't bind their last electrons, which only the basis holds in. CCSD(T) is a composite estimate of its basis limit in a vacuum, with ωB97M-V's solvation energy added: Hartree–Fock in quadruple zeta, MP2's correlation extrapolated from triple and quadruple zeta (both by PySCF), and Psi4's DLPNO-CCSD(T) less its local MP2 in triple zeta, with its normal cut-offs, but for a tight one on pairs and looser ones on triples. The bases are jun-cc-pV(n+d)Z for H, B to F and Al to Cl, cc-pwCVnZ for the d block, and aug-cc-pwCVnZ less its highest diffuse shell for the heavier p block, with core potentials from Cu on. The d block's outer cores and the heavier p block's d shells are correlated, and other cores are frozen. On 14 small reactions of ours, the local approximation was 0.014 eV (0.6% of their mean size) from canonical CCSD(T) on average, and at most 0.04 eV (3%), and bound every complex a little too weakly.", "charges_and_bond_orders": "Charges, Wiberg's bond orders (both in intrinsic atomic orbitals) and frontier levels are ωB97M-V's in SMD. Atoms are numbered by their lines in that point's own structure, and angles are in degrees.", "free_energies": "A free energy adds to each method's energy the zero-point and thermal terms of a rigid rotor and harmonic oscillator, with Grimme's free-rotor entropy for soft modes, at 1 mol/L. Each state is the lowest arrangement that was found for it, with no symmetry number or entropy of conformers, so values are for one bond. Changes of conformer and of hydrogen bonds, the moves of protons away from an intermediate's centre or within the reactants' and products' complexes, and a metal's uptake of water are all taken to be fast.", "barriers_and_rates": "The barrier is the largest rise in free energy along the path, from the separate reactants, their complex, or any intermediate that is reached before that rise's top. B3LYP-D4, with estimated thermal terms, judges which minima off the path are so reached. But where such a minimum seemed deep enough to raise the barrier, and its way in lay within about 30 kJ/mol of that top, ωB97M-V at 25 °C settles it for all methods. Every method's barrier is along the path that is lowest by ωB97M-V, which needn't be its own lowest. Rates are Eyring's, with no tunnelling or recrossing. The continuum is that of pure water at 25 °C at every temperature, which is a rough stand-in for a hot or concentrated bath, and its own entropy is counted in the energy. Bringing molecules together costs a gas's entropy here, so a barrier from the separate reactants probably grows too fast with temperature, by roughly 15 kJ/mol in 100 K, and these rates give no reliable activation energy."}, "known_errors": "These calculations missed their check against measurements, in every method. On 31 measured rates of molecules in water, ωB97M-V's barriers are 13 kJ/mol (17%) off on average, which is over a hundredfold in rate. It orders 49 of 53 clearly different pairs of molecules' rates rightly, but its differences are about as far off as the measured ones are large. Against 19 etch rates of Si, Ge and their compounds, each taken as one site's barrier, it's 27 kJ/mol (30%) off, and orders only 16 of 21 clear pairs rightly, so it doesn't predict selectivities. Its 22 activation energies are 30 kJ/mol (51%) too low on average. No molecule tested an oxidation, fluoride's attack on Si, or any bond of Si or Ge but Si–O, and nothing tested HfO₂, ZrO₂, a low-k film or any III–V compound but AlN. In our oxidations by peroxides, ωB97M-V is on average 14 kJ/mol (about 12% of the barrier) above CCSD(T) at 100 highest saddles whose O–O is over 1.7 Å, by up to 49, but on average level with it at 292 shorter ones. So a barrier with a long O–O is probably too high, and its choice between two mechanisms with unlike O–O lengths is unreliable. The products' complex is the lowest oxidised form that was found, which may lie further steps beyond the last saddle. In our own tests, three new searches in place of the one, with an earlier and less thorough way of following them up, moved 102 barriers by 4 kJ/mol (6%) on average, 13 of them by over 10, and by at most 26. Converging and vibrating the structures again in a triple-zeta basis on every atom moved 21 smaller cases' barriers by 1.2 kJ/mol (1.4%) on average, and by at most 4. The forces leave out the grid's response. Adding it, on a finer grid, moved 34 structures' free energies by 0.3 kJ/mol on average (0.4% of a typical barrier), and by at most 3.", "separate_reactants": {"about": "The zero of every level is the cluster alone at 1 mol/L, and the etchant together with its waters at 1 mol/L, each in the continuum. The etchant's waters are arranged as in a further search, for forms with fewer hydrogen bonds, whose softer vibrations lower the free energy. ", "cluster": {"centre": "Si2", "centre's_charge": 1.52, "centre's_neighbours": [{"atoms": "Si2–Sn5", "group": "SnH₃, which leaves", "length_ang": 2.579, "bond_order": 0.88, "charge": 0.41}, {"atoms": "Si2–O1", "group": "OH", "length_ang": 1.648, "bond_order": 0.74, "charge": -0.92, "hydrogen_bonds_accepted": 0, "angle_from_the_leaving_atom": 112}, {"atoms": "Si2–O3", "group": "OH", "length_ang": 1.648, "bond_order": 0.74, "charge": -0.92, "hydrogen_bonds_accepted": 0, "angle_from_the_leaving_atom": 113}, {"atoms": "Si2–O4", "group": "OH", "length_ang": 1.647, "bond_order": 0.74, "charge": -0.92, "hydrogen_bonds_accepted": 0, "angle_from_the_leaving_atom": 112}], "highest_filled_eV": -9.431, "lowest_empty_eV": 0.665}, "etchant_with_its_waters": {"molecules": "HO₂⁻ + 3 H₂O", "highest_filled_eV": -8.871, "imaginary_modes_counted_as_real_per_cm": ["54i"]}}, "mechanism": "oxidation in several steps", "lowest_path_found": [{"point": "the reactants' complex", "molecules": "SiSnH₅O₃⁻ + H₂O₂ + 3 H₂O", "free_energy_at_25_C_kJ_per_mol": {"ωB97M-V": -7.6, "PBE0-D3(BJ)": -12.2, "r²SCAN-D4": -14.8, "LC-ωPBE-D3(BJ)": -4.2, "ωB97M-V in C-PCM": -13.5}, "energy_without_thermal_terms_by_ωB97M-V_kJ_per_mol": -85.0, "centre": "Si2", "centre's_charge": 1.51, "centre's_neighbours": [{"atoms": "Si2–Sn5", "group": "SnH₃, which leaves", "length_ang": 2.59, "bond_order": 0.84, "charge": 0.33}, {"atoms": "Si2–O1", "group": "O", "length_ang": 1.598, "bond_order": 0.92, "charge": -1.03, "hydrogen_bonds_accepted": 3, "angle_from_the_leaving_atom": 110}, {"atoms": "Si2–O3", "group": "OH", "length_ang": 1.663, "bond_order": 0.71, "charge": -0.92, "hydrogen_bonds_accepted": 0, "angle_from_the_leaving_atom": 109}, {"atoms": "Si2–O4", "group": "OH", "length_ang": 1.66, "bond_order": 0.71, "charge": -0.94, "hydrogen_bonds_accepted": 0, "angle_from_the_leaving_atom": 109}], "imaginary_modes_counted_as_real_per_cm": ["26i"]}, {"point": "saddle 1", "what": "Between the two ends of its descents, Si2–O6 forms.", "unstable_mode_per_cm": "88i", "that_mode_mostly_changes": ["Si2–O6"], "free_energy_at_25_C_kJ_per_mol": {"ωB97M-V": 29.3, "PBE0-D3(BJ)": 32.3, "r²SCAN-D4": 23.8, "LC-ωPBE-D3(BJ)": 38.9, "ωB97M-V in C-PCM": 23.0}, "energy_without_thermal_terms_by_ωB97M-V_kJ_per_mol": -56.4, "centre": "Si2", "centre's_charge": 1.5, "centre's_neighbours": [{"atoms": "Si2–Sn5", "group": "SnH₃, which leaves", "length_ang": 2.578, "bond_order": 0.84, "charge": 0.35}, {"atoms": "Si2–O1", "group": "OH", "length_ang": 1.665, "bond_order": 0.72, "charge": -0.93, "hydrogen_bonds_accepted": 0, "angle_from_the_leaving_atom": 117}, {"atoms": "Si2–O3", "group": "OH", "length_ang": 1.657, "bond_order": 0.74, "charge": -0.93, "hydrogen_bonds_accepted": 0, "angle_from_the_leaving_atom": 119}, {"atoms": "Si2–O4", "group": "OH", "length_ang": 1.705, "bond_order": 0.63, "charge": -0.95, "hydrogen_bonds_accepted": 0, "angle_from_the_leaving_atom": 100}, {"atoms": "Si2–O6", "group": "O(O)", "length_ang": 2.24, "bond_order": 0.26, "charge": -0.54, "hydrogen_bonds_accepted": 2, "angle_from_the_leaving_atom": 80}]}, {"point": "intermediate 1", "what": "an adduct", "molecules": "SiSnH₇O₅⁻ + 3 H₂O", "free_energy_at_25_C_kJ_per_mol": {"ωB97M-V": 9.1, "PBE0-D3(BJ)": 6.8, "r²SCAN-D4": -13.1, "LC-ωPBE-D3(BJ)": 32.6, "ωB97M-V in C-PCM": -8.3}, "energy_without_thermal_terms_by_ωB97M-V_kJ_per_mol": -68.9, "centre": "Si2", "centre's_charge": 1.65, "centre's_neighbours": [{"atoms": "Si2–Sn5", "group": "SnH₃, which leaves", "length_ang": 2.8, "bond_order": 0.57, "charge": 0.19}, {"atoms": "Si2–O1", "group": "OH", "length_ang": 1.707, "bond_order": 0.62, "charge": -0.91, "hydrogen_bonds_accepted": 1, "angle_from_the_leaving_atom": 169}, {"atoms": "Si2–O3", "group": "OH", "length_ang": 1.673, "bond_order": 0.71, "charge": -0.93, "hydrogen_bonds_accepted": 0, "angle_from_the_leaving_atom": 86}, {"atoms": "Si2–O4", "group": "OH", "length_ang": 1.69, "bond_order": 0.66, "charge": -0.88, "hydrogen_bonds_accepted": 1, "angle_from_the_leaving_atom": 94}, {"atoms": "Si2–O6", "group": "O(O)", "length_ang": 1.72, "bond_order": 0.66, "charge": -0.58, "hydrogen_bonds_accepted": 0, "angle_from_the_leaving_atom": 72}]}, {"point": "saddle 2", "what": "Between the two ends of its descents, Sn5–O6 forms, Si2–Sn5 breaks, O6–O7 breaks and H11 moves from O1 to O7.", "unstable_mode_per_cm": "171i", "that_mode_mostly_changes": ["O6–O7", "Sn5–O6"], "free_energy_at_25_C_kJ_per_mol": {"ωB97M-V": 7.9, "PBE0-D3(BJ)": 5.7, "r²SCAN-D4": -17.1, "LC-ωPBE-D3(BJ)": 33.8, "ωB97M-V in C-PCM": -4.7}, "energy_without_thermal_terms_by_ωB97M-V_kJ_per_mol": -65.1, "note": "By ωB97M-V, with the thermal terms, it lies under a neighbouring minimum, and so is no barrier from that side.", "centre": "Si2", "centre's_charge": 1.68, "centre's_neighbours": [{"atoms": "Si2–Sn5", "group": "SnH₃, which leaves", "length_ang": 2.836, "bond_order": 0.53, "charge": 0.17}, {"atoms": "Si2–O1", "group": "OH", "length_ang": 1.687, "bond_order": 0.67, "charge": -0.95, "hydrogen_bonds_accepted": 0, "angle_from_the_leaving_atom": 169}, {"atoms": "Si2–O3", "group": "OH", "length_ang": 1.675, "bond_order": 0.7, "charge": -0.92, "hydrogen_bonds_accepted": 0, "angle_from_the_leaving_atom": 85}, {"atoms": "Si2–O4", "group": "OH", "length_ang": 1.686, "bond_order": 0.66, "charge": -0.88, "hydrogen_bonds_accepted": 1, "angle_from_the_leaving_atom": 92}, {"atoms": "Si2–O6", "group": "O(O)", "length_ang": 1.72, "bond_order": 0.64, "charge": -0.57, "hydrogen_bonds_accepted": 1, "angle_from_the_leaving_atom": 72}], "other_changing_bonds": [{"atoms": "Sn5–O6", "length_ang": 2.817, "bond_order": 0.11}, {"atoms": "O6–O7", "length_ang": 1.567, "bond_order": 0.87}]}, {"point": "the products' complex", "molecules": "SiSnH₅O₄⁻ + 4 H₂O", "free_energy_at_25_C_kJ_per_mol": {"ωB97M-V": -453.6, "PBE0-D3(BJ)": -435.3, "r²SCAN-D4": -453.1, "LC-ωPBE-D3(BJ)": -445.0, "ωB97M-V in C-PCM": -451.8}, "energy_without_thermal_terms_by_ωB97M-V_kJ_per_mol": -541.1, "centre": "Si2", "centre's_charge": 1.85, "centre's_neighbours": [{"atoms": "Si2–Sn5", "group": "SnH₃(O), which leaves", "length_ang": 3.359, "bond_order": 0, "charge": 1.05}, {"atoms": "Si2–O1", "group": "OH", "length_ang": 1.667, "bond_order": 0.69, "charge": -0.93, "hydrogen_bonds_accepted": 0}, {"atoms": "Si2–O3", "group": "OH", "length_ang": 1.663, "bond_order": 0.7, "charge": -0.95, "hydrogen_bonds_accepted": 0}, {"atoms": "Si2–O4", "group": "O", "length_ang": 1.59, "bond_order": 0.95, "charge": -1.1, "hydrogen_bonds_accepted": 2}, {"atoms": "Si2–O6", "group": "O(Sn)", "length_ang": 1.65, "bond_order": 0.73, "charge": -1.04, "hydrogen_bonds_accepted": 1}]}], "barrier": {"at_25_C_kJ_per_mol": {"ωB97M-V": 36.9, "PBE0-D3(BJ)": 44.5, "r²SCAN-D4": 38.6, "LC-ωPBE-D3(BJ)": 43.1, "ωB97M-V in C-PCM": 36.5}, "range_over_the_methods_kJ_per_mol": 8.0, "that_range_as_percent_of_ωB97M-V's_barrier": 22, "by_ωB97M-V_it_runs": "from the reactants' complex to saddle 1", "its_parts_by_ωB97M-V_kJ_per_mol": {"energy_in_a_vacuum": 22.7, "the_continuum": 6.0, "zero_point_energy": 2.3, "thermal_enthalpy": -3.6, "minus_T_times_entropy": 9.6}, "the_same_rise_by_the_structures'_B3LYP-D4_kJ_per_mol": 52.4}, "rates": [{"celsius": 25, "barrier_by_ωB97M-V_kJ_per_mol": 36.9, "log10_of_the_rate_per_second_with_1_mol_per_L_of_etchant": {"ωB97M-V": 6.3, "PBE0-D3(BJ)": 5.0, "r²SCAN-D4": 6.0, "LC-ωPBE-D3(BJ)": 5.3, "ωB97M-V in C-PCM": 6.4}, "log10_of_the_dilute_rate_constant_from_the_separate_reactants_by_ωB97M-V_L_per_mol_s": 7.7}, {"celsius": 80, "barrier_by_ωB97M-V_kJ_per_mol": 42.0, "log10_of_the_rate_per_second_with_1_mol_per_L_of_etchant": {"ωB97M-V": 6.7, "PBE0-D3(BJ)": 6.1, "r²SCAN-D4": 7.0, "LC-ωPBE-D3(BJ)": 5.2, "ωB97M-V in C-PCM": 7.3}}], "net_reaction": {"about": "That bond's reaction with the neutral reagent, between separate molecules in the continuum with no explicit water, each at 1 mol/L but for water, which is pure. The path's own products may differ from these, as by taking up water. Against eight measured equilibria, ωB97M-V's net reactions are 28 kJ/mol (109%) too favourable for the four in which HF replaces a borate's OH, and 6 (47%) off on average for the rest.", "smiles": "OO + O[Si](O)(O)[SnH3] >> O + O[Si](O)(O)[O][SnH3]", "free_energy_at_25_C_kJ_per_mol": {"ωB97M-V": -469.2, "PBE0-D3(BJ)": -447.5, "r²SCAN-D4": -462.3, "LC-ωPBE-D3(BJ)": -464.8, "CCSD(T)": -482.7, "ωB97M-V in C-PCM": -462.3}, "energy_without_thermal_terms_by_ωB97M-V_kJ_per_mol": -485.6}, "other_saddles_or_held_points": {"about": "These are the structures' own B3LYP-D4 energies, with no thermal terms, above the reactants' complex. None is on the paths above.", "list": [{"between": ["the products' complex", "an intermediate with the bond broken and a new group on the centre"], "is_a_saddle": true, "energy_kJ_per_mol": -0.2, "changing_bonds_ang": ["Sn–O 2.84", "O–O 1.60"]}, {"between": ["the products' complex", "an intermediate with the bond broken and a new group on the centre"], "is_a_saddle": true, "energy_kJ_per_mol": 3.3, "changing_bonds_ang": ["Sn–O 2.83", "O–O 1.64"]}, {"between": ["the products' complex", "an intermediate with the bond broken and a new group on the centre"], "is_a_saddle": true, "energy_kJ_per_mol": 25.0, "changing_bonds_ang": ["Sn–O 2.88", "O–O 1.55"]}, {"between": ["an intermediate with the bond broken and a new group on the centre", "an adduct"], "is_a_saddle": true, "energy_kJ_per_mol": 55.4, "changing_bonds_ang": ["Si–Sn 2.81"]}, {"between": ["the reactants' complex", "an adduct"], "is_a_saddle": true, "energy_kJ_per_mol": 57.3, "changing_bonds_ang": ["Si–O 2.38"]}, {"between": ["the products' complex", "intermediate 1"], "is_a_saddle": true, "energy_kJ_per_mol": 77.6, "changing_bonds_ang": ["Si–Sn 2.68", "Sn–O 3.53", "O–O 1.45", "O–H 3.13"]}]}, "starts_in_the_search": 7553, "series": ["M(OH)₃–M′H₃, in which what changes is the elements M and M′", "Si(OH)₃–SnH₃ with each etchant"], "structures_ang": {"the separate cluster": ["O 0.741 -1.498 -1.306", "Si 0.299 0.005 -0.796", "O -0.812 0.553 -1.881", "O 1.630 0.961 -0.966", "Sn -0.602 -0.007 1.621", "H 0.103 -2.224 -1.229", "H -1.271 1.389 -1.703", "H 2.364 0.856 -0.341", "H -1.789 -1.231 1.830", "H 0.660 -0.303 2.747", "H -1.324 1.498 2.024"], "the reactants' complex": ["O -0.005 1.044 -0.446", "Si -1.287 0.105 -0.616", "O -2.700 0.897 -0.993", "O -1.144 -0.922 -1.912", "Sn -1.657 -1.298 1.529", "O 2.014 0.198 -1.885", "O 1.636 -1.196 -1.952", "O 2.147 -1.899 0.581", "O 1.604 0.570 1.608", "O -0.163 3.704 -0.570", "H 1.247 0.601 -1.357", "H -3.066 1.493 -0.323", "H -0.209 -1.191 -2.065", "H -1.340 -0.428 2.987", "H -3.259 -1.919 1.711", "H -0.630 -2.686 1.606", "H 1.863 -1.529 -1.033", "H 1.981 -1.026 1.027", "H 1.404 -2.454 0.868", "H 0.959 0.798 0.874", "H 1.061 0.512 2.408", "H -0.120 2.707 -0.548", "H -0.336 3.921 -1.497"], "saddle 1": ["O -0.343 -1.784 1.907", "Si -0.058 -1.834 0.267", "O -1.331 -2.033 -0.776", "O 0.438 -3.462 0.169", "Sn 2.077 -0.660 -0.576", "O -0.741 0.299 0.287", "O -1.831 0.543 -0.650", "O 0.464 2.699 0.144", "O -0.321 2.014 -2.427", "O -1.614 0.696 2.728", "H -0.738 -0.974 2.282", "H -1.778 -1.175 -0.959", "H 1.205 -3.687 0.715", "H 3.446 -1.709 -0.773", "H 2.660 0.618 0.429", "H 1.868 0.059 -2.136", "H -1.374 1.026 -1.386", "H 1.415 2.571 0.284", "H 0.071 1.794 0.295", "H 0.360 1.388 -2.722", "H -1.379 0.669 1.753", "H 0.071 2.423 -1.619", "H -2.566 0.519 2.765"], "intermediate 1": ["O 0.032 1.645 0.137", "Si -0.572 0.106 0.562", "O -1.569 0.589 1.816", "O -1.371 -0.123 -0.910", "Sn -1.040 -2.514 1.431", "O 0.959 -0.638 0.810", "O 2.203 0.231 0.528", "O 0.265 -0.048 -3.119", "O -1.205 3.492 1.680", "O 2.681 -0.633 -1.985", "H 1.009 1.631 0.151", "H -1.610 1.558 1.950", "H -1.892 -0.937 -0.981", "H -2.713 -3.054 1.509", "H -0.328 -3.873 0.583", "H -0.533 -2.874 3.068", "H -0.360 -0.024 -2.354", "H 1.817 -0.439 -2.432", "H 0.252 0.849 -3.484", "H -0.613 3.790 2.387", "H -0.628 2.975 1.065", "H 2.438 -0.111 -0.380", "H 2.777 -1.596 -2.033"], "saddle 2": ["O -0.279 2.254 -0.088", "Si -0.844 0.731 0.367", "O -1.807 1.196 1.657", "O -1.693 0.443 -1.061", "Sn -1.284 -1.911 1.298", "O 0.685 -0.023 0.594", "O 1.936 0.852 0.240", "O -0.155 0.551 -3.340", "O 1.620 -0.426 3.235", "O 2.289 -0.063 -2.279", "H 0.696 2.261 -0.099", "H -1.855 2.160 1.772", "H -2.218 -0.370 -1.091", "H -2.948 -2.478 1.237", "H -0.472 -3.274 0.554", "H -0.917 -2.210 2.985", "H -0.751 0.559 -2.552", "H 1.414 0.140 -2.699", "H -0.167 1.461 -3.674", "H 1.298 -0.276 2.322", "H 0.966 -1.039 3.604", "H 2.122 0.490 -0.671", "H 2.364 -1.029 -2.311"], "the products' complex": ["O -1.707 -1.349 2.182", "Si -0.824 -0.888 0.845", "O -0.846 -2.211 -0.162", "O -1.473 0.412 0.198", "Sn 1.572 0.392 2.820", "O 0.748 -0.679 1.296", "O 1.962 0.206 -1.057", "O -2.084 0.262 -2.350", "O 0.205 2.308 -0.523", "O 0.187 -1.316 -2.615", "H -1.372 -2.109 2.681", "H -0.468 -2.042 -1.056", "H -0.460 1.605 -0.227", "H 1.670 -0.724 4.106", "H 3.077 0.849 2.170", "H 0.495 1.685 3.102", "H 1.458 1.052 -1.019", "H -2.016 1.165 -2.693", "H -1.890 0.340 -1.359", "H 1.690 -0.221 -0.212", "H -0.212 2.746 -1.279", "H -0.593 -0.715 -2.675", "H 0.879 -0.771 -2.172"]}, "run_times": ["search by a learned potential (OrbMol-v2) plus a model of solvation, 4 runs (11 to 23 atoms): 86 to 960 s each on 16 vCPUs (AMD EPYC).", "convergence of saddles, with the descents to their ends, by B3LYP-D4 in C-PCM water, in PySCF, 8 runs (23 atoms): 375 to 3,094 s each on 8 vCPUs (AMD EPYC, Intel Xeon).", "relaxation of the lowest candidates by B3LYP-D4 in C-PCM water, in PySCF, 5 runs (23 atoms): 35 to 1,326 s each on 8 vCPUs (AMD EPYC, Intel Xeon).", "vibrations by B3LYP-D4 in C-PCM water, in PySCF, 5 runs (23 atoms): 664 to 800 s each on 16 vCPUs (AMD EPYC, Intel Xeon).", "def2-TZVPD single points in PySCF, in four functionals in SMD water, and in ωB97M-V also in C-PCM and a vacuum, 13 runs (3 to 23 atoms): 18 to 880 s each on 4 vCPUs (AMD EPYC, Intel Xeon).", "relaxation of the lowest candidates by B3LYP-D4 in C-PCM water, in PySCF, 5 runs (3 to 12 atoms): 17 to 194 s each on 4 vCPUs (AMD EPYC).", "vibrations by B3LYP-D4 in C-PCM water, in PySCF, 5 runs (3 to 12 atoms): 7 to 256 s each on 4 vCPUs (AMD EPYC).", "search by a learned potential (OrbMol-v2) plus a model of solvation, 2 runs (3 to 4 atoms): 10 to 60 s each on 4 vCPUs (AMD EPYC)."]}